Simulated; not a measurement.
{"formula": "BaPt2BiSb", "space_group": "P2_1/m", "property": "plasma frequency and Fermi velocity", "method": {"name": "r²SCAN+rVV10", "program": "The DFT code and BoltzTraP2 26.3.1", "known_error": "In our tests on 28 metals, its plasma frequencies missed the measured ones by 13% in the median and were mostly too high, most of all in the magnets Fe and FeSn, at 1.7 and 2.6 times the measured."}, "notes": ["BoltzTraP2 interpolated the bands from 4745 irreducible k-points. The sums over the Fermi surface are at 300 K, without spin–orbit coupling. The plasma frequency is Drude's, unscreened. All electrons are taken to have one mean free path λ, which isn't calculated. Correlations that make electrons heavier are left out."], "structure": {"cell": {"a": 4.955, "b": 4.802, "c": 10.543, "beta": 92.17}, "sites": [["Ba", "2e", 0.2363, 0.25, 0.2487], ["Pt", "2e", 0.2568, 0.25, 0.6088], ["Pt", "2e", 0.8218, 0.25, 0.0025], ["Bi", "2e", 0.3039, 0.25, 0.8781], ["Sb", "2e", 0.7494, 0.25, 0.5034]], "relaxed_in": "r²SCAN+rVV10", "starting_structure": "a calculated one from the Open Quantum Materials Database"}, "values": {"plasma_frequency_eV": 3.98, "rms_fermi_velocity_1e5_m_per_s": 5.37, "resistivity_times_mean_free_path_1e-16_ohm_m2": 17.8, "lowest_plasma_frequency_eV": 2.44, "highest_plasma_frequency_eV": 4.63, "resistivity_times_mean_free_path_along_best_axis_1e-16_ohm_m2": 13.6, "resistivity_times_mean_free_path_along_worst_axis_1e-16_ohm_m2": 44.3}, "ground_state": {"method": "r²SCAN+rVV10", "program": "dft", "energy_above_hull_meV_per_atom": 21, "magnetic_order": "none"}, "notes_on_the_results": {"notes": ["The plasma frequency is 4.63 eV along b, 4.49 at 2° from the normal to the bc plane and 2.44 at 2° from c, with a root mean square of 3.98. On their own k-mesh, these sums have 0.53 states per eV and atom at the Fermi level.", "The resistivity times λ is 13.6 × 10⁻¹⁶ Ω m² at 3° from the normal to the bc plane, 13.9 along b and 44.3 at 3° from c, with a harmonic mean of 17.8.", "The remaining notes are on the crystal's structure and ground state.", "The crystal lies 21 meV per atom above another structure of this formula, one from OQMD in space group P2_1/m too but with its atoms arranged differently."]}, "run_times": {"this_property": ["r²SCAN+rVV10 single point with band energies, 13 runs (10 atoms, 180 k-points): from 11 s (bands at 88 k-points) to 75 s (bands at 1,186 k-points) on 16 vCPUs, summing to 6.9 min.", "BoltzTraP2, band interpolation and Boltzmann transport, 4 runs (10 atoms, 5 bands): from 3 s (88 irreducible k-points) to 13 s (1,720 irreducible k-points) on 4 vCPUs (AMD EPYC), summing to 24 s.", "BoltzTraP2, band interpolation and Boltzmann transport (10 atoms, 5 bands, 4,745 irreducible k-points): 44 s on 32 vCPUs (AMD EPYC).", "Together these used 2.2 vCPU-hours."]}}